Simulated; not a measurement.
{"formula": "LaGaBr4", "space_group": "C2/m", "property": "Bader charges", "method": {"name": "r²SCAN+rVV10, with Bader's analysis of the density", "program": "our DFT code", "known_error": "In our tests on over 100 crystals, our DFT code's and VASP's mean charges of an element differed by 0.01 e in the median, and by about 0.3 e at most, in perchlorates, where our DFT code's match a calculation with all the electrons."}, "notes": ["A Bader charge is not an oxidation state: in a salt it's usually smaller, and in an alloy it also counts how the atoms share the space.", "Our own script averages the atoms' charges, and gives any maximum of the density on a bond between two like atoms of a non-metal or metalloid to those atoms.", "The remaining notes are on the crystal's structure and ground state.", "The gap of a halide in r²SCAN+rVV10 is typically 25 to 35% too narrow, by our tests."], "values": {"mean_charges_e": {"La": 2.0, "Ga": 0.69, "Br": -0.67}, "mean_basin_volumes_Å3": {"La": 22.0, "Ga": 24.6, "Br": 40.0}}, "structure": {"cell": {"a": 12.182, "b": 4.52, "c": 7.889, "beta": 102.74}, "sites": [["La", "2a", 0, 0, 0], ["Ga", "2d", 0, 0.5, 0.5], ["Br", "4i", 0.127, 0, 0.3552], ["Br", "4i", 0.37, 0, 0.1081]], "relaxed_in": "r²SCAN+rVV10", "starting_structure": "a calculated one from the Alexandria database"}, "ground_state": {"method": "r²SCAN+rVV10", "program": "our DFT code", "energy_above_hull_meV_per_atom": 144, "magnetic_order": "none"}, "notes_on_the_results": {"notes": ["The basins leave out 2% of the cell, where the density is under 0.001 electrons per bohr³."]}, "run_times": {"this_property": ["Our DFT code, r²SCAN+rVV10 single point with Bader charges (6 atoms, 192 k-points): 30 s on 4 vCPUs (Intel Xeon)."]}}